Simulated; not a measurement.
{"formula": "Ra2CuUS5", "space_group": "Cmc2_1", "property": "magnetic ground state among collinear orders", "method": {"name": "r²SCAN+rVV10", "program": "dft", "known_error": "On compounds of Ce, Yb and the actinides in our tests, it told rightly whether a magnet has a net moment or is an antiferromagnet in 29 of 41, and gave moments to 30 of 43 that have no magnetic order."}, "notes": ["The moments are spins alone, and a site's is that within a sphere whose radius is about 0.4 of its atom's shortest bond.", "A label such as S1 counts that element's sites, in the structure's order.", "The values with spin–orbit coupling rest on a further run, with no atom moved and the spins started along c. All the others leave it out. A small change in an actinide's spin doesn't show that the coupling matters little.", "Nearly all the compounds of Ra from which the hull is built are copies of like elements' compounds, so a missing competing phase is likelier than usual.", "A partly filled 5f shell has several states in r²SCAN, and a calculation can end in one that is up to 0.1 eV per atom above the lowest, with another gap and another ranking of the magnetic orders.", "The moments on uranium are the spins alone, without the orbital moment, which opposes the spin and is usually as large or larger. The real moments on uranium, and their order, may be quite different, or they may vanish.", "r²SCAN puts the filled 5f levels of uranium too high and the empty ones too low, so the real gap may be much wider than r²SCAN's.", "The ground state's band edges weren't searched for again with spin–orbit coupling, so its gap with that may be too wide. The ground state's two gaps alone don't show whether spin–orbit coupling has inverted the bands.", "With spin–orbit coupling a gap in r²SCAN+rVV10 is usually too narrow, unless the bands are inverted, so it needn't be nearer the real one than the gap without."], "caution": "Some of these results are doubtful; see the notes after them.", "values": {"magnetic_order": "antiferromagnetic", "kind_of_order_is_decided_in_this_method": true, "net_moment_μB_per_formula_unit": 0.0, "site_moments_μB": {"U": [1.24, -1.24], "S1": [0.08, -0.08], "S4": [0.06, -0.06]}, "with_spin_orbit": {"sizes_of_spin_moments_μB": {"U": 1.11}}, "without_it_on_the_same_k_points": {"sizes_of_spin_moments_μB": {"U": 1.24}}, "list_of_orders": [{"order": "the ground state's order (spins opposed in all of the U–U pairs at 4.15 Å, half at 7.16 Å and half at 9.14 Å)", "energy_meV_per_magnetic_atom": -5.1}, {"order": "spins opposed in none of the U–U pairs at 4.15 Å, all at 7.16 Å and all at 9.14 Å", "energy_meV_per_magnetic_atom": -0.7}, {"order": "spins opposed in none of the U–U pairs at 4.15 Å, all at 7.16 Å and none at 9.14 Å", "energy_meV_per_magnetic_atom": -0.7}, {"order": "spins opposed in none of the U–U pairs at 4.15 Å, none at 7.16 Å and all at 9.14 Å", "energy_meV_per_magnetic_atom": -0.4}, {"order": "parallel spins", "energy_meV_per_magnetic_atom": 0}]}, "structure": {"cell": {"a": 4.147, "b": 17.808, "c": 13.062}, "sites": [["Ra", "4a", 0, 0.1149, 0], ["Ra", "4a", 0, 0.1192, 0.3622], ["Cu", "4a", 0, 0.435, 0.2672], ["U", "4a", 0, 0.1911, 0.6744], ["S", "4a", 0, 0.0487, 0.6792], ["S", "4a", 0, 0.3026, 0.0409], ["S", "4a", 0, 0.3077, 0.3094], ["S", "4a", 0, 0.3354, 0.68], ["S", "4a", 0, 0.4988, 0.4177]], "relaxed_in": "r²SCAN+rVV10", "starting_structure": "a guess, made by putting other elements into another crystal's structure, with its cell estimated from like compounds, by learned potentials and a fit to DFT's volumes"}, "ground_state": {"method": "r²SCAN+rVV10", "program": "dft", "energy_above_hull_meV_per_atom": 22}, "notes_on_the_results": {"notes": ["By their coarse meshes of k-points, the list's energies can be several meV off.", "Spins are opposed in all of the U–U pairs at 4.15 Å. The spins form (110) layers 1.5 to 2.5 Å apart, two up and two down.", "This is the lowest state found from eight collinear starts. The list's distances and energies, per U, are from rougher runs with fewer k-points, on the structure relaxed from parallel spins. With the two compared states relaxed and with the full k-points, this state lies 5.7 meV per U below parallel spins. The list leaves out further states, from −0.4 up."]}}